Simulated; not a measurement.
{"formula": "WCo2Rh", "space_group": "Ama2", "property": "relaxed structure and formation energy", "method": {"name": "r²SCAN", "program": "dft", "known_error": "On magnetic metals in our tests, it missed measured formation enthalpies by 0.08 eV per atom and volumes by 2% on average. Its competing phases and elements may have used any of our builds. Put on one zero, their energies agreed within 0.13 meV per atom in nine of ten, but about one magnetic run in fifty ended in another state."}, "notes": ["A learned potential took the relaxation's first steps, and DFT finished it. No distortion of lower symmetry was looked for, except any that an order of spins or orbitals brings, so the crystal may be unstable against one.", "The values with spin–orbit coupling rest on a further run, with no atom moved and the spins started along c. All the others leave it out.", "The hull is built from a list of measured and predicted phases of these elements, in the same method. Most of those were relaxed by a learned potential and then loosely by DFT, which in a few left the potential's cell as it was.", "In our tests the cohesive energies of 22 transition metals missed by 0.4 eV per atom on average, and a compound carries its elements' errors in proportion.", "The states at the Fermi level are averaged over about 0.1 eV.", "A label such as Co1 counts that element's sites, in the structure's order.", "The formation energy is relative to bcc W, ferromagnetic fcc Co (lower in r²SCAN than its usual form) and fcc Rh.", "Our list of phases has no other structure of this formula, so none was compared.", "r²SCAN puts the magnetic metals Cr, Fe and Co too low in energy beside many of their compounds, so one that has been made can seem unstable, most of all where that element is among its competing phases. In our tests, the formation energies of CoSb, Co₂P, Zr₂Co, HfCo₂, FeGe, FeSi and Cr₃Si lay about 0.1 to 0.2 eV per atom above measured ones, but those of Pt's alloys with Cr or Fe (CrPt₃, FePt, FePt₃ and Fe₃Pt) lay about as far below.", "r²SCAN can give a metal moments that are too large, or that the real one lacks, and can choose the wrong order."], "caution": "Some of these results are doubtful; see the notes after them.", "values": {"formation_energy_eV_per_atom": -0.005, "energy_above_hull_meV_per_atom": 95, "cohesive_energy_eV_per_atom": 5.72, "band_gap_eV": 0.0, "states_at_fermi_level_per_eV_per_atom": 0.57, "unenhanced_sommerfeld_coefficient_mJ_per_K2_per_mol_of_atoms": 1.35, "density_g_per_cm3": 13.41, "volume_Å3_per_atom": 12.52, "magnetic_order": "antiferromagnetic", "kind_of_order_is_decided_in_this_method": true, "net_moment_μB_per_formula_unit": 0.0, "formation_energy_with_spin_orbit_eV_per_atom": 0.002, "band_gap_with_spin_orbit_eV": 0.0, "states_at_fermi_level_with_spin_orbit_per_eV_per_atom": 0.59, "dimensions_of_bonding": 3, "is_polar": true, "nearest_neighbours_Å": {"W–Co": 2.53, "W–Rh": 2.55, "Co–Rh": 2.56}, "neighbours": {"W": "8 Co at 2.53 to 2.67 Å and 4 Rh (1 at 2.55, 2 at 2.63 and 1 at 2.69 Å) [anticuboctahedron]", "Co1": "4 W (1 at 2.53, 2 at 2.61 and 1 at 2.67 Å), 4 Co (2 at 2.57, 1 at 2.58 and 1 at 2.67 Å) and 4 Rh (2 at 2.58 and 2 at 2.62 Å) [anticuboctahedron]", "Co2": "2 Rh at 2.56 and 2.64 Å, 6 Co at 2.57 to 2.67 Å and 4 W (2 at 2.59, 1 at 2.62 and 1 at 2.63 Å) [anticuboctahedron]", "Rh": "4 W (1 at 2.55, 2 at 2.63 and 1 at 2.69 Å), 6 Co at 2.56 to 2.64 Å and 2 Rh at 2.63 Å [anticuboctahedron]"}, "shortest_distances_of_other_pairs_Å": {"W–W": 3.67}, "lowest_mixture_of_other_formulas": [{"formula": "Co", "share_of_atoms": 0.5}, {"formula": "WRh2", "space_group": "Pnma", "share_of_atoms": 0.375, "formation_energy_eV_per_atom": -0.264, "structure_is_from": "Alexandria"}, {"formula": "W", "share_of_atoms": 0.125}], "energy_above_that_mixture_meV_per_atom": 95}, "structure": {"cell": {"a": 4.228, "b": 9.111, "c": 5.203}, "sites": [["W", "4b", 0.25, 0.1684, 0], ["Co", "4b", 0.25, 0.1638, 0.4872], ["Co", "4b", 0.25, 0.4172, 0.7452], ["Rh", "4b", 0.25, 0.4138, 0.2371]], "relaxed_in": "r²SCAN", "before_relaxation": {"source": "a calculated one from the Open Quantum Materials Database", "space_group": "Ama2", "cell": {"a": 4.205, "b": 9.164, "c": 5.231}, "sites": [["W", "4b", 0.25, 0.1679, 0], ["Co", "4b", 0.25, 0.1648, 0.4823], ["Co", "4b", 0.25, 0.419, 0.7426], ["Rh", "4b", 0.25, 0.4149, 0.2315]]}}, "notes_on_the_results": {"notes": ["In its magnetic order, a distortion strains the crystal by up to 0.3%, which is averaged out in the structure that is given."]}, "run_times": {"relaxation_and_ground_state": ["The learned potential PET-OMat, first guess at the structure, which DFT may not use (8 atoms): 9 s on 4 vCPUs (AMD EPYC).", "r²SCAN single point, 4 runs (8 atoms): from 22 s (504 k-points, light settings) to 46 s (504 k-points, spin-polarised, light settings) on 4 vCPUs (Intel Xeon), summing to 2.1 min.", "r²SCAN single point, 15 runs (spin-polarised): from 27 s (8 atoms, 504 k-points, light settings) to 73 s (16 atoms, 256 k-points, light settings) on 16 vCPUs (Intel Xeon), summing to 11 min.", "r²SCAN relaxation, 3 runs (spin-polarised): from 24 s (8 atoms, 360 k-points, 6 steps) to 1.7 min (16 atoms, 180 k-points, 15 steps) on 16 vCPUs (Intel Xeon), summing to 3.1 min.", "r²SCAN single point, 2 runs (8 atoms, 504 k-points, spin-polarised, light settings): 3.6 to 5.0 min each on 16 vCPUs (Intel Xeon).", "r²SCAN single point with band energies (16 atoms, 480 k-points, bands at 312 k-points, spin-polarised): 2.9 min on 16 vCPUs (Intel Xeon).", "r²SCAN single point with density of states (16 atoms, 96 k-points, 768-point k-mesh for the density of states, spin-polarised): 59 s on 16 vCPUs (Intel Xeon).", "r²SCAN+SOC single point with density of states (16 atoms, 96 k-points, 768-point k-mesh for the density of states): 3.3 min on 16 vCPUs (Intel Xeon).", "Together these used 8.1 vCPU-hours."]}}